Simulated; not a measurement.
{"formula": "CrFe14Si", "space_group": "Cmmm", "property": "magnetocrystalline anisotropy and orbital moments", "method": {"name": "r²SCAN with spin–orbit coupling, in the projected form, by second variation, summed by tetrahedra, without the spins' canting", "program": "dft", "known_error": "On 20 ferromagnetic metals in our tests, given their measured structures and orders, it had the measured easy direction for 16 and the anisotropy constant within a factor of two for 10, but another order can reverse its sign. r²SCAN has no unique form for spins that can tilt. On 60 random magnets with small cells, in the DFT code but with smearing, older PAW data and coarser k-meshes, the spin–orbit part in its multicollinear form, which we trust less, differed from the projected form's by a median of 21%, and had the other sign for 6."}, "notes": ["The anisotropy field is 2K/M, the magnetic hardness is √(K/μ₀M²), and the bound on the energy product is for a coercivity as large as that field.", "The anisotropy is for 0 K, and includes the dipolar energy. We haven't tested the orbital moments against measurements.", "The remaining notes are on the crystal's structure and ground state.", "r²SCAN puts the magnetic metals Cr, Fe and Co too low in energy beside many of their compounds, so one that has been made can seem unstable, most of all where that element is among its competing phases.", "r²SCAN can give a metal moments that are too large, or that the real one lacks, and can choose the wrong order."], "values": {"anisotropy_constant_MJ_per_m3": 0.092, "anisotropy_energy_meV_per_magnetic_atom": 0.0072, "easy_axis": "c", "hard_axis": "a", "direction_is_clear_of_the_k_point_error": true, "anisotropy_field_T": 0.11, "magnetic_hardness_parameter": 0.17, "bound_on_the_energy_product_kJ_per_m3": 174, "spin_magnetisation_T": 2.05, "orbital_moments_μB": {"spins along c": {"Cr": -0.018, "Fe1": 0.049, "Fe2": 0.048, "Fe3": 0.056, "Fe4": 0.051, "Fe5": 0.049, "Fe6": 0.053}, "spins along b": {"Cr": -0.017, "Fe1": 0.051, "Fe2": 0.048, "Fe3": 0.052, "Fe4": 0.05, "Fe5": 0.049, "Fe6": 0.051}}}, "structure": {"cell": {"a": 5.877, "b": 7.997, "c": 7.985}, "sites": [["Cr", "2a", 0, 0, 0], ["Fe", "2c", 0.5, 0, 0.5], ["Fe", "2d", 0, 0, 0.5], ["Fe", "4e", 0.25, 0.25, 0], ["Fe", "4f", 0.25, 0.25, 0.5], ["Fe", "8n", 0, 0.2536, 0.2463], ["Fe", "8o", 0.2495, 0, 0.2523], ["Si", "2b", 0.5, 0, 0]], "relaxed_in": "r²SCAN", "starting_structure": "a calculated one from the Alexandria database"}, "ground_state": {"method": "r²SCAN", "program": "dft", "energy_above_hull_meV_per_atom": 38, "magnetic_order": "ferrimagnetic"}, "notes_on_the_results": {"notes": ["In the calculated order, spins are parallel out to 2.47 Å, and opposed in all of the Cr–Fe3 pairs at 2.48 Å and in none of the Fe1–Fe4 pairs at 2.48 Å. An element's sites are numbered as they come in the structure. The real crystal's pattern can be another.", "Spin–orbit coupling is added to the collinear state by second variation. In r²SCAN the spin moments within atomic spheres are Cr −2.65, Fe1 2.81, Fe2 2.71, Fe3 2.55, Fe4 2.81, Fe5 2.72, Fe6 2.67, Si −0.10 μB. The magnetic atoms are taken to be those of Cr, Fe1, Fe2, Fe3, Fe4, Fe5 and Fe6.", "The easiest direction is c. Spins along b cost 0.0072 meV per magnetic atom more, and along a, the hardest, 0.0239. The barrier between the first two is K = 0.092 MJ/m³, to within about 0.017 from the k-points and how they are summed.", "In meV per magnetic atom, the energy along b less that along c is made of +0.0163 from spin–orbit coupling in second variation with smearing, +0.0008 from removing the smearing and −0.0098 from the dipolar fields between the atoms (without a sample's shape). Half the change in each element's spin–orbit energy is Cr −0.0023, Fe +0.0177, Si +0.0002. That splits what two elements cause together equally between them, and would add up to the first part if second order were exact.", "Orbital moments are means over a site's atoms, projected on orthogonalised (Löwdin) atomic orbitals, in second variation, and positive where parallel to the atom's spin.", "The dipolar part is summed over the spin density of the run without spin–orbit coupling. It leaves out each atom's field on itself, taking an atom to be all the points that lie nearest to it. With touching spheres as the atoms, it would be −0.0099 meV per magnetic atom, in place of −0.0098.", "In its projected form, r²SCAN sees the spin density only along the direction that is being tested, so a tilt of the spins away from that direction has no exchange field. Symmetry lets the spins cant when they lie along some of these directions. The projected form leaves out the energy of that canting, which can exceed the whole anisotropy, and reverse its sign.", "The finest k-mesh has 2,048 points. The directions' energies are summed on it by tetrahedra, which have no smearing but converge more slowly with the k-mesh. The density, the spin and orbital moments and the elements' shares have a Gaussian smearing of 0.1 eV. The PAW data and the cutoff, of 561 eV, are the defaults of the DFT code."]}, "run_times": {"this_property": ["r²SCAN single point (16 atoms, 256 k-points, spin-polarised): 26 s on 8 vCPUs (Intel Xeon).", "NumPy and SciPy, dipolar sum over the spin density: 5 s on 8 vCPUs (Intel Xeon).", "r²SCAN single point with force-theorem magnetic anisotropy, continued from the converged state (16 atoms, 256 k-points, 2,048-point k-mesh for the non-self-consistent bands, spin-polarised): 6.0 min on 8 vCPUs (Intel Xeon).", "Together these used 53 vCPU-minutes."]}}